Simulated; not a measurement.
{"formula": "Ca3MgTe4", "space_group": "Cmmm", "property": "infrared spectrum", "method": {"name": "r²SCAN+rVV10, from the harmonic vibrations at Γ and the Born charges, with the response to a field in r²SCAN", "program": "dft", "known_error": "In our tests of r²SCAN on 200 measured infrared and Raman lines of 41 crystals, half of the frequencies were within 1.6% and nine in ten within 7%, soft ones worst, but no intensity was compared with a measurement."}, "notes": ["By symmetry, the optical modes are 2Ag + 2B1g + B2g + B3g, seen in Raman spectra alone; 4B1u + 5B2u + 5B3u, seen in infrared spectra alone; and Au, seen in neither.", "Only a few kinds of bond are examined in naming a mode's motion, so it may also stretch others.", "The lines are at their harmonic, transverse frequencies. Stability away from Γ wasn't calculated. Intensities are areas, averaged over directions and for a mole of the formula as it's written. A relative one has the largest as 100, and is null where symmetry forbids the line. Brackets give the direction of the field that is absorbed. Only the main shares of the kinetic energy are given.", "The values leave out spin–orbit coupling.", "The remaining notes are on the crystal's structure and ground state.", "The gap in r²SCAN+rVV10 is typically 20 to 30% too narrow, by our tests.", "With spin–orbit coupling a gap in r²SCAN+rVV10 is usually too narrow, so it needn't be nearer the real one than the gap without."], "values": {"infrared_active_lines": 14, "strongest_line_cm-1": 139, "its_intensity_km_per_mol": 539, "total_intensity_km_per_mol": 2607, "highest_polar_longitudinal_frequency_cm-1": 241, "lines": [{"frequency_cm-1": 56, "symmetry": "B1u (∥ c)", "relative_intensity": 0, "raman_active": false, "kinetic_energy": "Te 78%, Ca 18%"}, {"frequency_cm-1": 56, "symmetry": "B3u (∥ a)", "relative_intensity": 0, "raman_active": false, "kinetic_energy": "Te 78%, Ca 19%"}, {"frequency_cm-1": 69, "symmetry": "Ag", "relative_intensity": null, "raman_active": true, "kinetic_energy": "Te 100%"}, {"frequency_cm-1": 72, "symmetry": "B2g", "relative_intensity": null, "raman_active": true, "kinetic_energy": "Te 100%"}, {"frequency_cm-1": 81, "symmetry": "B2u (∥ b)", "relative_intensity": 0, "raman_active": false, "kinetic_energy": "Te 77%, Ca 19%"}, {"frequency_cm-1": 100, "symmetry": "B3g", "relative_intensity": null, "raman_active": true, "kinetic_energy": "Te 100%"}, {"frequency_cm-1": 101, "symmetry": "B1g", "relative_intensity": null, "raman_active": true, "kinetic_energy": "Te 100%"}, {"frequency_cm-1": 112, "symmetry": "Ag", "relative_intensity": null, "raman_active": true, "kinetic_energy": "Te 100%"}, {"frequency_cm-1": 125, "symmetry": "B1g", "relative_intensity": null, "raman_active": true, "kinetic_energy": "Te 100%"}, {"frequency_cm-1": 129, "symmetry": "B1u (∥ c)", "relative_intensity": 26, "raman_active": false, "kinetic_energy": "Mg 81%, Ca 17%", "motion": "stretches Mg–Te"}, {"frequency_cm-1": 130, "symmetry": "B2u (∥ b)", "relative_intensity": 62, "raman_active": false, "kinetic_energy": "Mg 78%", "motion": "stretches Mg–Te"}, {"frequency_cm-1": 139, "symmetry": "B3u (∥ a)", "relative_intensity": 100, "raman_active": false, "kinetic_energy": "Mg 45%, Ca 37%, Te 18%", "motion": "stretches Mg–Te and Ca–Te"}, {"frequency_cm-1": 143, "symmetry": "B1u (∥ c)", "relative_intensity": 80, "raman_active": false, "kinetic_energy": "Ca 72%, Te 18%", "motion": "stretches Ca–Te"}, {"frequency_cm-1": 149, "symmetry": "B2u (∥ b)", "relative_intensity": 55, "raman_active": false, "kinetic_energy": "Ca 88%", "motion": "stretches Ca–Te"}, {"frequency_cm-1": 149, "symmetry": "B3u (∥ a)", "relative_intensity": 1, "raman_active": false, "kinetic_energy": "Ca 87%", "motion": "stretches Ca–Te"}, {"frequency_cm-1": 159, "symmetry": "Au", "relative_intensity": null, "raman_active": false, "kinetic_energy": "Ca 100%", "motion": "stretches Ca–Te"}, {"frequency_cm-1": 183, "symmetry": "B1u (∥ c)", "relative_intensity": 57, "raman_active": false, "kinetic_energy": "Ca 76%, Te 24%", "motion": "stretches Ca–Te"}, {"frequency_cm-1": 183, "symmetry": "B3u (∥ a)", "relative_intensity": 57, "raman_active": false, "kinetic_energy": "Ca 76%, Te 24%", "motion": "stretches Ca–Te"}, {"frequency_cm-1": 188, "symmetry": "B2u (∥ b)", "relative_intensity": 43, "raman_active": false, "kinetic_energy": "Ca 75%, Te 25%", "motion": "stretches Ca–Te"}, {"frequency_cm-1": 237, "symmetry": "B3u (∥ a)", "relative_intensity": 1, "raman_active": false, "kinetic_energy": "Ca 63%, Mg 37%"}, {"frequency_cm-1": 238, "symmetry": "B2u (∥ b)", "relative_intensity": 0, "raman_active": false, "kinetic_energy": "Ca 86%", "motion": "stretches Ca–Te"}]}, "structure": {"cell": {"a": 8.832, "b": 12.506, "c": 4.417}, "sites": [["Ca", "2a", 0, 0, 0], ["Ca", "4f", 0.25, 0.25, 0.5], ["Mg", "2b", 0.5, 0, 0], ["Te", "4h", 0.2632, 0, 0.5], ["Te", "4i", 0, 0.2558, 0]], "relaxed_in": "r²SCAN+rVV10", "starting_structure": "a calculated one, made by putting other elements into a structure from the Materials Project or the Crystallography Open Database and relaxing it with the learned potential PET-OMat"}, "ground_state": {"method": "r²SCAN+rVV10", "program": "dft", "energy_above_hull_meV_per_atom": 30, "magnetic_order": "none"}, "notes_on_the_results": {"notes": ["The Born charges, as means over directions and each element's atoms, are 2.37 for Ca, 2.63 for Mg and −2.43 for Te."]}, "run_times": {"this_property": ["r²SCAN+rVV10 finite-difference Γ-point phonons with their ground state (8 atoms, 54 k-points): 52 s on 16 vCPUs (Intel Xeon).", "r²SCAN DFPT permittivity and Born charges with their ground state (8 atoms, 54 k-points, further k-points of its own for the field's response): 39 s on 16 vCPUs (Intel Xeon).", "Together these used 24 vCPU-minutes."]}}